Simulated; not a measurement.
{"formula": "RuSi0.5Ge0.5", "space_group": "P2_13", "property": "random alloy", "of": {"alloy": "RuSi1-xGex", "x": 0.5}, "method": {"name": "r²SCAN on a special quasirandom cell of 128 atoms, at 0 K and without the entropy of mixing; the gap is HSE06's without spin–orbit coupling, self-consistent on one k-point, plus what a dense mesh adds in the end members, and with degenerate band edges averaged", "program": "The DFT code, and icet 4.0 for the arrangement", "known_error": "In our tests on 13 compounds of Ru, Rh or Os without moments, to which it gave under 2.3 eV, HSE06's gap was always wider than the measured one, by 0.35 eV on average; in 15 alloys, mostly of tetrahedral semiconductors, its bowing was 0.2 eV off on average."}, "notes": ["A point with no name holds a band edge of an end member, and in the alloy may lie on a valley's slope.", "The formation energy is relative to hcp Ru, diamond Si and diamond Ge.", "Coordinates of k are in the reciprocal axes of the conventional cell."], "structure": {"cell": {"a": 4.781}, "sites": [["Ru", "4a", 0.1219, 0.1219, 0.1219], [{"Si": 0.5, "Ge": 0.5}, "4a", 0.4134, 0.4134, 0.4134]], "relaxed_in": "r²SCAN", "starting_structure": "one between the relaxed RuSi and RuGe, both begun in the structure of RuSi, which is a calculated one from the Materials Project"}, "values": {"band_gap_eV": 0.65, "band_gap_with_spin_orbit_eV": null, "gap_type": "indirect", "valence_top_at": "near k = (0.25, 0, 0)", "conduction_bottom_at": "near k = (0.35, 0, 0.09)", "least_direct_gap_eV": 0.78, "gaps_to_the_conduction_edge_at_other_points_eV": {"near k = (0.3, 0.22, 0)": 0.68, "near k = (0.33, 0.1, 0)": 0.69}, "bowing_at_this_x_eV": 0.14, "end_members_gaps_in_this_structure_eV": {"RuSi": 0.75, "RuGe": 0.62}, "mixing_energy_meV_per_atom": 12.4, "interaction_parameter_eV_per_shared_site": 0.099, "formation_energy_eV_per_atom": -0.45, "density_g_per_cm3": 9.2, "volume_Å3_per_atom": 13.66, "volume_above_vegards_law_percent": 0.1}, "measured": ["Measured on undoped RuSi0.5Ge0.5 (alloy, P213): band gap 0.2 eV (electrical transport)."], "ground_state": {"method": "r²SCAN", "program": "dft", "energy_above_hull_meV_per_atom": 16}, "notes_on_the_results": {"notes": ["The gap with spin–orbit coupling has no value, since an end member's gap in r²SCAN is too narrow for the coupling's change to be told. Taken as it stands, the coupling's change of −0.08 eV would give 0.57 eV.", "Among measured and predicted phases the hull is of RuSi (P2_13), Ru2Ge3 (Pbcn) and Ru, and lies 4 meV per atom below the end members in this structure, from which the mixing energy is taken.", "The structure is the supercell's average, in RuSi's symmetry, and the atoms lie up to 0.08 Å from its sites. A learned potential took the relaxation's first steps, and DFT finished it."]}, "run_times": {"this_property": ["r²SCAN single point, 10 runs (8 atoms): from 2 s (108 k-points, light settings) to 13 s (432 k-points) on 4 vCPUs (AMD EPYC), summing to 69 s.", "r²SCAN relaxation, 2 runs (8 atoms, 250 k-points): 4 s (4 steps) and 15 s (5 steps) on 4 vCPUs (AMD EPYC).", "r²SCAN relaxation (128 atoms, 2×2×2 k-mesh, 4 steps): 3.0 min on 16 vCPUs (AMD EPYC).", "r²SCAN single point with band energies, 9 runs (8 atoms): from 4 s (250 k-points, bands at 42 k-points) to 16 s (250 k-points, bands at 71 k-points) on 4 vCPUs (AMD EPYC), summing to 75 s.", "r²SCAN single point with band energies (128 atoms, 1 k-point, bands at 33 k-points): 5.4 min on 16 vCPUs (AMD EPYC).", "The learned potential PET-MAD, first guess at the structure, which DFT may not use (8 atoms): 10 s on 4 vCPUs (AMD EPYC).", "The learned potential PET-MAD, relaxations of the shaken end members, with the choice of their supercell (128 atoms): 65 s on 4 vCPUs (AMD EPYC).", "HSE06 single point with band energies, 4 runs (8 atoms, bands at 4 k-points): from 19 s (16 k-points) to 47 s (128 k-points) on 16 vCPUs (AMD EPYC), summing to 1.9 min.", "icet and the learned potential PET-MAD, search for a special quasirandom structure, and its relaxation to start DFT from (128 atoms): 63 s on 4 vCPUs (AMD EPYC).", "r²SCAN+SOC single point with band energies, 2 runs (8 atoms, 16 k-points, bands at 4 k-points): 15 to 22 s each on 4 vCPUs (AMD EPYC).", "HSE06 single point with unfolded bands (128 atoms, 1 k-point, bands at 4 k-points): 49 min on 32 vCPUs (AMD EPYC).", "Together these used 29 vCPU-hours.", "Its runs, timed or not, include those on its pure end members."]}}